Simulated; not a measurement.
{"formula": "CoInTiS3", "space_group": "P2_1/m", "property": "refractive index and optical absorption", "method": {"name": "r²SCAN by independent particles, moved to HSE06's gap, without excitons, local fields, phonons or spin–orbit coupling", "program": "dft", "known_error": "We have no test on magnets, and in our tests on 54 other crystals with direct gaps over 1.2 eV, it missed the refractive index measured below the gap by 3% on average."}, "notes": ["In a magnet one shift for all transitions is crude, and those within an ion's own shell, which colour many such crystals, are missing. Local fields would lower the index and the absorption most for light polarised perpendicular to its layers. In our tests on four layered semiconductors, that index less the one within the layers was 0.2 to 0.6 too high, so a large birefringence may be half the real one, and a small one many times too small or of the wrong sign.", "Spin–orbit coupling, which is left out, may change the gap and this spectrum.", "HSE06 can open a false gap in a magnetic chalcogenide, pnictide or intermetallic compound of V, Cr, Fe, Co or Ni that is really a metal, or make a real gap far too wide: in one of our tests three times the measured one.", "The onsets share the error of HSE06's gap. In our tests on 44 magnetic insulators of 3d metals, HSE06 missed the measured gap, mostly an edge of absorption, by 0.7 eV on average, and was usually too wide.", "Coordinates of k are in the reciprocal axes of the conventional cell.", "The remaining notes are on the crystal's structure and ground state.", "A non-collinear magnetic order, of which none was calculated, may be lower.", "r²SCAN's large moments can open a gap in a chalcogenide or pnictide of Fe, Co or Ni that is really a metal, as FeSe is, though a real gap may also be over twice as wide.", "r²SCAN can choose the wrong magnetic order, or give one to a crystal that really has none.", "r²SCAN puts the magnetic metals Cr, Fe and Co too low in energy beside many of their compounds, so this crystal's energy above the hull may be too high."], "caution": "The crystal's structure or ground state is in some doubt; see the notes after the results.", "structure": {"cell": {"a": 7.755, "b": 3.497, "c": 10.031, "beta": 115.28}, "sites": [["Co", "2e", 0.0627, 0.25, 0.1158], ["In", "2e", 0.3269, 0.25, 0.7814], ["Ti", "2e", 0.7115, 0.25, 0.6643], ["S", "2e", 0.0783, 0.25, 0.3425], ["S", "2e", 0.5457, 0.25, 0.3847], ["S", "2e", 0.7686, 0.25, 0.9173]], "relaxed_in": "r²SCAN", "starting_structure": "a calculated one from the Alexandria database"}, "values": {"refractive_index_at_long_wavelengths": 3.45, "electronic_permittivity": 11.9, "refractive_index_at_589_nm": 4.01, "refractive_index_at_589_nm_by_polarisation": {"at 10° from a": 3.38, "along b": 3.79, "at 36° from c": 4.77}, "birefringence_at_long_wavelengths": 0.553, "birefringence_at_589_nm": 1.397, "abbe_number": null, "onset_of_direct_absorption_at_1_per_μm_eV": 1.19, "onset_above_band_gap_eV": 0.07, "onset_of_direct_absorption_at_10_per_μm_eV": 1.68, "direct_absorption_at_589_nm_per_μm": 27, "efficiency_of_an_ideal_solar_cell_0.5_μm_thick_by_direct_absorption_percent": 30.6}, "ground_state": {"method": "r²SCAN", "program": "dft", "energy_above_hull_meV_per_atom": 73, "magnetic_order": "antiferromagnetic"}, "notes_on_the_results": {"notes": ["Every transition is moved up by 0.57 eV, which makes the least direct gap 1.18 eV, as in HSE06. The band gap in HSE06 is 1.12 eV, and without phonons nothing is absorbed between the two.", "The transition across r²SCAN's least direct gap, at a point near k = (0.33, 0, −0.03), is weak: its Kane energy 2|p|²/m is 0.12 eV, as a mean over polarisations. The first transition at that point whose mean Kane energy is 1 eV or more lies 2.82 eV higher.", "Some polarisation reaches 1 per μm at 1.18 eV, and at 1.29 eV all of them do, a spread of 0.11 eV. The first polarisation lies nearly perpendicular to the ab plane and the last along b, 90° apart.", "Up to 8 eV, the mean ε₂, smoothed, has a peak of 12 at 2.3 eV.", "Light of 589 nm lies above the direct gap, so the index there is the real part of a complex one, which we haven't tested and which can change fast with the wavelength. The mean index doesn't rise from 656 nm to 486, where it is 4.18 and 3.49, so it has no Abbe number.", "Sunlight (AM1.5G) offers 43.9 mA/cm² above the band gap of 1.12 eV, of which a film 500 nm thick on a mirror, with no reflection at its front, absorbs 40.3 by direct transitions. With only the radiative loss of a perfect absorber with that gap, a film's efficiency would be 30.6%.", "The remaining notes are on the crystal's structure and ground state.", "The crystal's relaxation moved far from the starting structure."]}, "run_times": {"this_property": ["HSE06 single point with band energies (12 atoms, 30 k-points, bands at 10 k-points, spin-polarised): 1.7 min on 16 vCPUs (AMD EPYC).", "r²SCAN single point with independent-particle optics, 2 runs (12 atoms, 192 k-points, spin-polarised): 93 s (1 k-point for the optics, 38 empty bands) and 9.1 min (68 empty bands) on 16 vCPUs (AMD EPYC).", "Together these used 3.3 vCPU-hours."]}}